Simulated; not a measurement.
{"formula": "K3Ce3PaSe8", "space_group": "R-3m", "property": "effective masses", "method": {"name": "r²SCAN+rVV10 without spin–orbit coupling or phonons, as the bare bands' conductivity masses, averaged over each edge's carriers at 300 K", "program": "The DFT code and BoltzTraP2 26.3.1"}, "notes": ["A carrier's mass is the harmonic mean over directions.", "The distance to the next band is the least at one k-point, among the states within 0.1 eV of the edge.", "A density-of-states mass is that of one band with both spins which would hold as many carriers.", "The moments are held in their order, which a real crystal may have lost at 300 K. Another order, even of nearly the same energy, can halve or double a heavy mass.", "Values are capped at 50 mₑ. A heavier mass is only rough, and the interpolation's noise can make it far too light.", "In reality an actinide's 5f bands are much changed by spin–orbit coupling and by correlation, which are left out, so the figures for any edge that is made of them are only a rough guide.", "Coordinates of k are in the reciprocal axes of the conventional cell.", "The remaining notes are on the crystal's structure and ground state.", "Few compounds of Pa have been made, so a missing competing phase is likelier than usual.", "r²SCAN leaves the 4f electron of trivalent Ce at the Fermi level, which can make an insulator a metal. A partly filled 4f shell has several states in r²SCAN, and a calculation can end in one that is up to 0.1 eV per atom above the lowest.", "A partly filled 5f shell has several states in r²SCAN, and a calculation can end in one that is up to 0.1 eV per atom above the lowest, with another gap and another ranking of the magnetic orders.", "r²SCAN puts the filled 5f levels of protactinium too high and the empty ones too low, so the real gap may be much wider than r²SCAN's.", "With spin–orbit coupling a gap in r²SCAN+rVV10 is usually too narrow, so it needn't be nearer the real one than the gap without.", "r²SCAN+rVV10 can choose the wrong magnetic order, or give one to a crystal that really has none."], "caution": "Some of these results are doubtful; see the notes after them.", "values": {"electron_mass_mₑ": 24, "electron_masses_by_direction_mₑ": {"in the ab plane": 18, "along c": "over 50"}, "electron_density_of_states_mass_mₑ": 21, "effective_density_of_conduction_states_at_300_K_per_cm3": 2.4e+21, "conduction_bottom_at": "near k = (0.25, 0.25, 0)", "distance_to_the_next_conduction_band_of_its_spin_eV": 0.0, "distance_to_the_conduction_bottom_of_the_other_spin_eV": 0.22, "hole_mass_mₑ": "over 50", "hole_masses_by_direction_mₑ": {"in the ab plane": "over 50", "along c": "over 50"}, "hole_density_of_states_mass_mₑ": 11, "effective_density_of_valence_states_at_300_K_per_cm3": 9e+20, "valence_top_at": "Γ", "distance_to_the_next_valence_band_of_its_spin_eV": 0.22, "distance_to_the_valence_top_of_the_other_spin_eV": 1.87}, "structure": {"cell": {"a": 8.661, "c": 22.787}, "sites": [["K", "9d", 0.5, 0, 0.5], ["Ce", "9e", 0.5, 0, 0], ["Pa", "3a", 0, 0, 0], ["Se", "6c", 0, 0, 0.2623], ["Se", "18h", 0.161, 0.839, 0.0689]], "relaxed_in": "r²SCAN+rVV10", "starting_structure": "a calculated one from the Alexandria database"}, "ground_state": {"method": "r²SCAN+rVV10", "program": "dft", "energy_above_hull_meV_per_atom": 23, "magnetic_order": "ferromagnetic", "kind_of_order_is_decided_in_this_method": false}, "notes_on_the_results": {"notes": ["The conduction band comes within 0.02 eV of its bottom at Γ too.", "Electrons, whose edge lies at a point near k = (0.25, 0.25, 0): 18.0 mₑ in the ab plane and 72 along c, with a harmonic mean of 24.0. Their band comes within 0.02 eV of that edge at Γ, where the gap counts as direct. Their density-of-states mass, that of one band with both spins which would hold as many carriers as all their valleys do, is 20.7 mₑ. At the edge's own wavevector, the next band of its spin lies 0.02 eV higher. Among the states within 0.1 eV of the edge, that vertical distance falls to zero. The other spin's edge lies about 0.22 eV higher.", "Holes, whose edge lies at Γ: 88 mₑ in the ab plane and 4900 along c, with a harmonic mean of 130. Their density-of-states mass, that of one band with both spins which would hold as many carriers as all their valleys do, is 10.8 mₑ. At the edge's own wavevector, the next band of its spin lies 0.25 eV lower. Among the states within 0.1 eV of the edge, that vertical distance falls to about 0.22 eV. The other spin's edge lies about 1.87 eV lower.", "The gap of these bands, 0.69 eV, is well under HSE06's, 1.97, so their edges may be other states than the real ones, or have other shapes.", "The conduction band may be cerium's 4f, which r²SCAN misplaces.", "A check of the slopes at some points suggests that the interpolation makes the electrons about 10% too heavy.", "The remaining notes are on the crystal's structure and ground state.", "The ground state's moments on protactinium are the spins alone, without the orbital moments that spin–orbit coupling brings. The real moments on protactinium, and their order, may be quite different, or they may vanish.", "The magnetic order is undecided, since the lowest states are too close to rank with confidence."], "on_the_method": {"known_error": "We have no test on magnets or on bands as narrow as its electrons' and holes', whose masses depend strongly on the functional, and whose real carriers often hop as small polarons."}}, "run_times": {"this_property": ["r²SCAN+rVV10 single point with band energies, 5 runs (15 atoms, 98 k-points, spin-polarised): from 2.1 min (bands at 19 k-points) to 7.0 min (bands at 320 k-points) on 16 vCPUs (Intel Xeon), summing to 21 min.", "BoltzTraP2, band interpolation and Boltzmann transport (15 atoms, 19 bands, 194 irreducible k-points): 5 s on 4 vCPUs (Intel Xeon).", "Together these used 5.5 vCPU-hours."]}}